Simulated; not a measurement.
{"formula": "SrP3N6H", "space_group": "P2_1/c", "property": "Bader charges", "method": {"name": "r²SCAN, with Bader's analysis of the density", "program": "our DFT code", "known_error": "In our tests on over 100 crystals, our DFT code's and VASP's mean charges of an element differed by 0.01 e in the median, and by about 0.3 e at most, in perchlorates, where our DFT code's match a calculation with all the electrons."}, "notes": ["Sites are numbered by element in the order of the structure's list, and are given only where an element's atoms differ by 0.05 e or more.", "A Bader charge is not an oxidation state: in a salt it's usually smaller, and in an alloy it also counts how the atoms share the space.", "Our own script averages the atoms' charges, and gives any maximum of the density on a bond between two like atoms of a non-metal or metalloid to those atoms.", "The remaining notes are on the crystal's structure and ground state.", "The gap in r²SCAN is typically 20 to 30% too narrow, by our tests."], "values": {"mean_charges_e": {"Sr": 1.64, "P": 3.65, "N": -2.18, "H": 0.47}, "charges_of_unlike_sites_e": {"N1": -2.22, "N2": -2.22, "N3": -1.98, "N4": -2.21, "N5": -2.22, "N6": -2.22}, "mean_basin_volumes_Å3": {"Sr": 18.1, "P": 3.4, "N": 16.3, "H": 2.5}}, "structure": {"cell": {"a": 5.035, "b": 8.188, "c": 12.733, "beta": 101.86}, "sites": [["Sr", "4e", 0.145, 0.0939, 0.3625], ["P", "4e", 0.2704, 0.7225, 0.47], ["P", "4e", 0.2952, 0.2263, 0.6383], ["P", "4e", 0.455, 0.051, 0.8418], ["N", "4e", 0.0287, 0.2026, 0.5416], ["N", "4e", 0.2409, 0.1119, 0.7362], ["N", "4e", 0.2447, 0.5375, 0.4123], ["N", "4e", 0.3288, 0.084, 0.1778], ["N", "4e", 0.406, 0.712, 0.5966], ["N", "4e", 0.4467, 0.6618, 0.9074], ["H", "4e", 0.0449, 0.505, 0.3877]], "relaxed_in": "r²SCAN", "starting_structure": "a calculated one from the Open Quantum Materials Database"}, "ground_state": {"method": "r²SCAN", "program": "our DFT code", "energy_above_hull_meV_per_atom": 0, "magnetic_order": "none"}, "run_times": {"this_property": ["Our DFT code, r²SCAN single point with Bader charges (44 atoms, 84 k-points): 42 s on 16 vCPUs (Intel Xeon)."]}}